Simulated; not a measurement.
{"film": "amorphous In–Ga–Zn oxide (In:Ga:Zn = 1:1:2)", "defect": "one added H", "method": "Plane-wave PAW DFT in VASP 6.6.1, with the potentials In_d, Ga_d_GW, Zn, O and H, at 450 eV, in a periodic amorphous cell of about 72 metal atoms, made self-consistent at the one k-point (¼, ¼, ¼). Each run begins with a rough one in PBEsol, which in a charged cell gives a BRMIX warning, as it starts from neutral atoms. Every run is a single point at a structure that r²SCAN relaxed in our DFT code, in a cell that a learned potential had quenched. A defect's structure is a minimum from a search about one site. It needn't be the lowest there, nor its charge the stable one. The cell has one defect for about 100 O, and a uniform background cancels any charge. Its O are matched to the perfect film's by the least movement, which also names any vacant site, and a distance from the defect is from the nearest of that site and its H. r²SCAN and LAK are meta-GGAs, and HSE06 is a screened hybrid. A quadrupole coupling, as NMR sees it, is C_Q = eQV_zz/h, where V_zz is the largest principal value in size of the electric field gradient at the nucleus, with the atoms at rest and no spin. η is that tensor's asymmetry, from 0 to 1, and near 1 the sign of C_Q means little. Q is 2.85783 for ²H, −25.58 for ¹⁷O, 772 for ¹¹⁵In, 107 for ⁷¹Ga and 122 for ⁶⁷Zn, in mb (Pyykkö, Mol. Phys. 116, 1328, 2018), the last good to 8%. The cores are frozen, so their polarisation is left out. The atoms described are any H, any hydroxyl's O, the nearest metal to any H on metal and, where electrons are trapped, the nearby metal or pair of metals whose spheres gain most s electrons in r²SCAN. Beside an H, those must also match the metals that hold the electrons in our DFT code. If that leaves no O or no metal, the most changed one is added, which is that within 4 Å whose 1s level the defect moves most, up or down. In, Ga and Zn count as bonded to O within 2.65, 2.35 and 2.5 Å, and to H within 2.45, 2.2 and 2.25, and H to O within 1.3.", "film's_making": "The film is modelled by 8 cubic, periodic and stoichiometric cells of 162 atoms, with no surface and no hydrogen of their own. A learned potential cooled each from a melt, at 30 K/ps from 1,900 to 700 K, at no pressure. Most compositions were cooled more slowly, but those like this one then tend to crystallise. r²SCAN relaxed the cells to zero pressure, though a cube keeps a shear stress of about 1 GPa, and aged them: it put a vacancy (neutral, and +2) or a proton at each O, or a hydride beside each metal atom, relaxed, undid that and relaxed again, and kept any form that was over 0.04 eV lower with no O–O or metal–metal bond. A wider search can still find lower ones. A sputtered or ALD film isn't made so, and its structure may differ.", "known_errors": "Against PySCF's r²SCAN with all electrons in 11 small molecules, the gradients at In, Ga and Zn were on average 10 to 12% too small with the usual potentials, and 2 to 4% with semicore ones, which free the next s and p shells. With either they were about 4% too small at O, and 3% too large at H. In four cells of amorphous InGaZnO₄, semicore potentials raised In's by 10%, Ga's by 9% and Zn's by 4%. No value here is corrected for that. In five defects' cells with the usual potentials, a cutoff of 600 eV or four k-points moved an element's in r²SCAN by under 1% on average. No larger cell was tried, and no second code has repeated a film.", "lab_check": "Against seven measured couplings of Zn, Ga and O in crystalline oxides and hydroxides, r²SCAN's median miss was 20%, which misses our bar of 15%, LAK's 20% and HSE06's 18%. r²SCAN's were 20 to 26% too small at three Ga, 43% at the one Zn, and up to 17% too large at three O. With semicore potentials, which we tried afterwards, its median miss was 18%. We found none at In or H, or in a film.", "series": "Quadrupole couplings: added H atoms in amorphous In–Ga–Zn oxide (In:Ga:Zn = 1:1:2)", "cell": {"name": "cell 2, site 103", "atoms_with_no_defect": "In18 Ga18 Zn36 O90", "side_Å": 12.79, "film's_density_g/cm³": 5.67}, "charge": "−1", "hydrogen_is": "a hydroxyl", "atoms_within_4_Å_of_the_defect_or_described_below,_by_their_numbers_in_this_cell,_xyz_in_Å": "H 162: 0.00 0.00 0.00; O 83: -0.97 -0.18 0.01; O 82: 1.76 -0.56 0.05; Ga 20: -1.69 0.20 -1.65; O 144: -0.01 0.36 -2.39; In 6: -0.76 -2.15 1.45; In 9: -1.66 0.32 2.21; O 141: -0.81 2.15 1.84; Zn 39: 2.77 1.03 -0.19; In 13: 1.75 -0.93 -2.21; O 72: -1.12 3.03 -0.99; Ga 22: 2.68 -1.65 1.23; O 87: 2.09 2.36 -1.49; O 78: -0.73 -3.41 -0.26; O 143: 1.33 -2.74 1.81; O 137: -2.69 -1.28 -2.10; Zn 46: -1.51 -2.75 -1.94; O 161: -3.07 1.43 -1.71; Ga 24: -1.41 3.48 0.75", "about_this_form": ["In r²SCAN this form's highest filled level lies over the conduction edge or within 0.3 eV of it, so in a larger cell the band may take its electrons.", "Its H is bonded as at charge +1, and metals nearby trap the two further electrons. Except in Ga-rich films with no In, such forms nearly always lie over their site's form at +1 in HSE06, even with the Fermi level at the conduction edge.", "The film doesn't go back once this defect is undone, so its changes include a lasting rearrangement."], "nuclei": [{"nucleus": "²H of atom 162", "is": "a hydroxyl's H", "neighbours_(and_how_many_O_each_metal_has)": "nearest O at 0.984 and 1.85 Å; its O has Ga at 1.85 Å (4 O), In at 2.36 Å (4 O), In at 2.44 Å (5 O)", "C_Q_MHz": {"r²SCAN": 0.239, "LAK": 0.238, "HSE06": 0.241}, "η": {"r²SCAN": 0.08, "LAK": 0.08, "HSE06": 0.08}}, {"nucleus": "¹⁷O of atom 83", "is": "a hydroxyl's O", "neighbours_(and_how_many_O_each_metal_has)": "Ga at 1.85 Å (4 O), In at 2.36 Å (4 O), In at 2.44 Å (5 O); H at 0.984 Å", "from_the_defect_Å": 0.98, "in_the_perfect_film": "Ga at 1.84 Å (4 O), In at 2.05 Å (5 O), In at 2.06 Å (5 O)", "moved_from_there_Å": 0.53, "in_the_perfect_film_in_r²SCAN": {"C_Q_MHz": 6.29, "η": 0.52}, "C_Q_MHz": {"r²SCAN": -5.53, "LAK": -5.78, "HSE06": -5.65}, "η": {"r²SCAN": 0.55, "LAK": 0.46, "HSE06": 0.52}}, {"nucleus": "¹¹⁵In of atom 6", "is": "a metal with a share of the trapped electrons", "neighbours": "O at 2.12, 2.20, 2.35, 2.39 and 2.44 Å; nearest metal In at 2.74 Å", "from_the_defect_Å": 2.7, "in_the_perfect_film": "O at 2.06, 2.11, 2.11, 2.26 and 2.29 Å; nearest metal Zn at 3.10 Å", "moved_from_there_Å": 0.24, "s_electrons_gained_in_r²SCAN": 0.15, "in_the_perfect_film_in_r²SCAN": {"C_Q_MHz": -190, "η": 0.38}, "C_Q_MHz": {"r²SCAN": -311, "LAK": -324, "HSE06": -337}, "η": {"r²SCAN": 0.68, "LAK": 0.65, "HSE06": 0.65}}, {"nucleus": "¹¹⁵In of atom 9", "is": "a metal with a share of the trapped electrons", "neighbours": "O at 2.05, 2.12, 2.22 and 2.36 Å; nearest metal In at 2.74 Å", "from_the_defect_Å": 2.78, "in_the_perfect_film": "O at 2.03, 2.05, 2.06, 2.20 and 2.27 Å; nearest metal Zn at 3.20 Å", "moved_from_there_Å": 0.67, "s_electrons_gained_in_r²SCAN": 0.12, "in_the_perfect_film_in_r²SCAN": {"C_Q_MHz": 309, "η": 0.76}, "C_Q_MHz": {"r²SCAN": -347, "LAK": -358, "HSE06": -375}, "η": {"r²SCAN": 0.6, "LAK": 0.58, "HSE06": 0.57}}], "other_atoms_within_4_Å": {"columns": "the atom (and its neighbours), its distance from the defect in Å, C_Q in MHz in the perfect film in r²SCAN, the same here in r²SCAN, LAK and HSE06, and η here in r²SCAN", "rows": ["O 82 (InGaZn) 1.85 4.74 3.71 3.56 3.80 0.67", "Ga 20 (4 O) 2.37 -12.8 -17.1 -17.1 -17.6 0.46", "O 144 (InGa2) 2.41 5.56 5.38 5.08 5.55 0.57", "O 141 (InGaZn) 2.95 4.68 5.07 4.69 5.27 0.21", "Zn 39 (4 O) 2.96 23.9 -28.5 -28.6 -30.0 0.87", "In 13 (5 O) 2.96 121 -219 -217 -234 0.52", "O 72 (InGa2) 3.38 6.13 5.25 4.97 5.42 0.51", "Ga 22 (4 O) 3.38 -12.4 11.6 11.5 12.1 0.88", "O 87 (InGaZn2) 3.49 2.65 -1.65 -1.42 -1.79 0.85", "O 78 (InZn3) 3.50 2.34 1.53 1.38 1.62 0.72", "O 143 (In2Ga) 3.54 4.31 3.80 3.46 4.07 0.59", "O 137 (GaZn2) 3.65 3.61 3.53 3.29 3.65 0.62", "Zn 46 (4 O) 3.69 -17.7 21.8 22.2 22.3 0.83", "O 161 (Ga3) 3.79 5.55 5.69 5.34 5.91 0.34", "Ga 24 (4 O) 3.83 -11.5 -10.7 -10.7 -11.3 0.70"]}, "run_times": ["r²SCAN ground state, with core levels and field gradients, in VASP, 2 runs (162 to 163 atoms): 409 to 608 s each on 16 vCPUs (AMD EPYC).", "LAK ground state, with core levels and field gradients, in VASP (163 atoms): 609 s on 16 vCPUs (Intel Xeon).", "HSE06 ground state, with core levels and field gradients, in VASP (163 atoms): 3,505 s on 16 vCPUs (AMD EPYC)."]}